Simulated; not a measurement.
{"formula": "Ag2CdSnTe3S", "space_group": "Cm", "property": "Mössbauer parameters", "of": {"nucleus": "119Sn"}, "method": {"name": "r²SCAN+rVV10", "program": "dft", "known_error": "In our tests its isomer shifts missed 27 measured ones by 0.12 mm/s on average, and its splittings were typically a quarter off, and too large for tin(II)."}, "notes": ["The parameters are for atoms at rest. The splitting has the sign of eQVzz, for the excited nucleus's tabulated quadrupole moment Q of −132 mb (Stone, IAEA, INDC(NDS)-0833, 2021).", "The isomer shift is against CaSnO₃ or SnO₂, from the density at the nucleus by a straight line that is fitted to measured shifts. How well it ranks similar crystals hasn't been tested.", "Spin–orbit coupling is left out, which can move the gradients at and beside Sn and Te. In our tests it moved some heavy elements' by next to nothing, and Bi's in Bi₂Se₃ by over half.", "Where the asymmetry is near 1, the signs and Vzz's axis say little.", "The remaining notes are on the crystal's structure and ground state.", "The ground state's two gaps alone don't show whether spin–orbit coupling has inverted the bands.", "r²SCAN+rVV10 puts Cu's and Ag's filled d levels too high, so such a compound's gap is typically 0.6 to 1.1 eV too narrow, and can close."], "structure": {"cell": {"a": 8.718, "b": 8.917, "c": 7.639, "beta": 124.2}, "sites": [["Ag", "4b", 0, 0.2223, 0], ["Cd", "2a", 0.4844, 0, 0.4593], ["Sn", "2a", 0.0101, 0, 0.4706], ["Te", "2a", 0.6242, 0, 0.2003], ["Te", "4b", 0.12, 0.2478, 0.7318], ["S", "2a", 0.1255, 0, 0.2416]], "relaxed_in": "r²SCAN+rVV10", "starting_structure": "a calculated one from the Open Quantum Materials Database"}, "values": {"sites": {"Sn": {"isomer_shift_mm_per_s": 1.84, "quadrupole_splitting_mm_per_s": 0.17, "Vzz_1e21_V_per_m2": -1.79, "asymmetry": 0.91, "Vzz_axis": "along b"}}}, "ground_state": {"method": "r²SCAN+rVV10", "program": "dft", "energy_above_hull_meV_per_atom": 53, "magnetic_order": "none"}, "notes_on_the_results": {"notes": ["By Löwdin's projections, Sn's valence shell holds 1.36 s and 2.15 p electrons, of which the p orbital along the axis of Vzz holds 0.75 electrons, and the two across it 0.70 each on average. These counts move charge from anions to cations, so they compare only between sites with like neighbours, and to about 0.03 electron. So small an imbalance says little about the gradient. In a few test crystals an s electron was worth about +3.6 mm/s of shift, and a p electron −0.4."]}, "run_times": {"this_property": ["r²SCAN+rVV10 single point with electric field gradients (8 atoms, 144 k-points): 22 s on 4 vCPUs (AMD EPYC).", "r²SCAN+rVV10 single point (8 atoms, 144 k-points): 53 s on 4 vCPUs (Intel Xeon).", "Together these used 5.0 vCPU-minutes."]}}